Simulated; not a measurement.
{"series": "the reactions of one O vacancy (at O92, a vacancy of O) in a stack of amorphous SiO₂ on amorphous InGaZnO₄, by the reagent", "what_changes": "the reagent", "about": "These values are gathered from the members' own records, and the series may have further members that aren't given here. A pair of members is compared in the methods that have both. The methods disagree on it if two put it in opposite orders, each by more than any stated margin, and it's otherwise too close to tell if one is within that margin. Signs are counted likewise. A percentage is null where the mean size is within the margin. Agreement between methods doesn't show that they're right.", "quantities": [{"quantity": "the barrier from the start, in eV", "methods_and_checks": [{"for": ["H that leaves", "a proton that strips its H"], "about": "Plane-wave PAW DFT, with waves that fade out about a cutoff of 510 eV and end at 561, the one k-point (¼, ¼, ¼) and 0.01 eV of Gaussian smearing. A learned potential proposed each route, and r²SCAN and HSE06 each relaxed its ends and its elastic band, unless a member's note says otherwise. The other hybrids are single points on HSE06's path, and the other functionals on r²SCAN's. Each member has its own lowest route, so the partner atoms can differ, as well as what the series changes. A route has a start and an end. Each is this route's own local minimum, with the reactants or the products side by side, and their lowest form can lie well under it. Against 10 measured activation energies of H₂'s reaction with dangling bonds and of the H's loss, with zero-point terms, HSE06 was 0.35 eV off on average (16% of their size). That missed our marks, but beat predicting no change between like cases. The others' mean misses were: HISS 0.36 eV (17%), r²SCAN 0.39 eV (18%). At the Si and Ge of a channel, its barriers counted from H₂ in the gas were on average 0.33 eV too low (21%), and its energies to free an H atom 0.48 eV too high (18%). Some of the measured barriers count from H₂ dissolved in the oxide, which could move that first error by 0.1 eV (6%) either way. Those are all in Si, SiGe, SiC or SiO₂, and no other material's, passivant's or step's energy was checked."}, {"for": ["H₂"], "about": "Plane-wave PAW DFT, with waves that fade out about a cutoff of 510 eV and end at 561, the one k-point (¼, ¼, ¼) and 0.01 eV of Gaussian smearing. A learned potential proposed each route, and r²SCAN and HSE06 each relaxed its ends and its elastic band, unless a member's note says otherwise. The other hybrids are single points on HSE06's path, and the other functionals on r²SCAN's. Each member has its own lowest route, so the partner atoms can differ, as well as what the series changes. A route has a start and an end. Each is this route's own local minimum, with the reactants or the products side by side, and their lowest form can lie well under it. A site alone was relaxed once from the clean stack's structure, with no search for lower forms. Against 10 measured activation energies of H₂'s reaction with dangling bonds and of the H's loss, with zero-point terms, HSE06 was 0.35 eV off on average (16% of their size). That missed our marks, but beat predicting no change between like cases. The others' mean misses were: HISS 0.36 eV (17%), r²SCAN 0.39 eV (18%). At the Si and Ge of a channel, its barriers counted from H₂ in the gas were on average 0.33 eV too low (21%), and its energies to free an H atom 0.48 eV too high (18%). Some of the measured barriers count from H₂ dissolved in the oxide, which could move that first error by 0.1 eV (6%) either way. Those are all in Si, SiGe, SiC or SiO₂, and no other material's, passivant's or step's energy was checked."}], "members": [{"member": "H that leaves", "note": "The step is H in the O vacancy → the vacancy + H on a nearby anion, in a cell of charge +1. In r²SCAN another route's end, with the products placed otherwise, lies 0.45 eV under this one's, so the barrier from there is that much higher.", "HSE06": 0.95, "HISS": 1.05, "r²SCAN": 1.0}, {"member": "H₂", "note": "The step is the O vacancy + H₂ → 2 H on its cations. In HSE06 the program warned that an end may lie above its minimum, which would make the barrier from it too low. The two paths differ in whether Zn51–O103 changes, so some of the functionals' spread may come from that.", "HSE06": 0.52, "HISS": 0.65, "r²SCAN": 0.43, "r²SCAN+rVV10": 0.45, "RPBE": 0.38}, {"member": "a proton that strips its H", "note": "The step is H in the O vacancy + H on a nearby anion → the vacancy + H₂, in a cell of charge +2. In HSE06 and r²SCAN the step between the relaxed ends differs from its name, as O90–Si152 also forms. In HSE06 the program warned that an end may lie above its minimum, which would make the barrier from it too low. In HSE06 and r²SCAN an atom over 5 Å away moves by over 0.4 Å between the ends, so the energies may include a change in the stack itself. In HSE06 the path passes a well of at least 0.78 eV, so it is more than one step, and only one of its tops was climbed. In HSE06 the path dips at least 0.55 eV under its end on that side of the top, so the barrier from that dip is higher. In r²SCAN another route's start, with the reactants placed otherwise, lies 1.10 eV under this one's, so the barrier from there is that much higher. The two paths differ in whether In23–O185, Ga6–O81 and Zn55–O189 change, so some of the functionals' spread may come from that.", "HSE06": 0.88, "HISS": 0.92}]}, {"quantity": "the reverse barrier, in eV", "methods_and_checks": [{"for": ["H that leaves", "a proton that strips its H"], "about": "Plane-wave PAW DFT, with waves that fade out about a cutoff of 510 eV and end at 561, the one k-point (¼, ¼, ¼) and 0.01 eV of Gaussian smearing. A learned potential proposed each route, and r²SCAN and HSE06 each relaxed its ends and its elastic band, unless a member's note says otherwise. The other hybrids are single points on HSE06's path, and the other functionals on r²SCAN's. Each member has its own lowest route, so the partner atoms can differ, as well as what the series changes. A route has a start and an end. Each is this route's own local minimum, with the reactants or the products side by side, and their lowest form can lie well under it. Against 10 measured activation energies of H₂'s reaction with dangling bonds and of the H's loss, with zero-point terms, HSE06 was 0.35 eV off on average (16% of their size). That missed our marks, but beat predicting no change between like cases. The others' mean misses were: HISS 0.36 eV (17%), r²SCAN 0.39 eV (18%). At the Si and Ge of a channel, its barriers counted from H₂ in the gas were on average 0.33 eV too low (21%), and its energies to free an H atom 0.48 eV too high (18%). Some of the measured barriers count from H₂ dissolved in the oxide, which could move that first error by 0.1 eV (6%) either way. Those are all in Si, SiGe, SiC or SiO₂, and no other material's, passivant's or step's energy was checked."}, {"for": ["H₂"], "about": "Plane-wave PAW DFT, with waves that fade out about a cutoff of 510 eV and end at 561, the one k-point (¼, ¼, ¼) and 0.01 eV of Gaussian smearing. A learned potential proposed each route, and r²SCAN and HSE06 each relaxed its ends and its elastic band, unless a member's note says otherwise. The other hybrids are single points on HSE06's path, and the other functionals on r²SCAN's. Each member has its own lowest route, so the partner atoms can differ, as well as what the series changes. A route has a start and an end. Each is this route's own local minimum, with the reactants or the products side by side, and their lowest form can lie well under it. A site alone was relaxed once from the clean stack's structure, with no search for lower forms. Against 10 measured activation energies of H₂'s reaction with dangling bonds and of the H's loss, with zero-point terms, HSE06 was 0.35 eV off on average (16% of their size). That missed our marks, but beat predicting no change between like cases. The others' mean misses were: HISS 0.36 eV (17%), r²SCAN 0.39 eV (18%). At the Si and Ge of a channel, its barriers counted from H₂ in the gas were on average 0.33 eV too low (21%), and its energies to free an H atom 0.48 eV too high (18%). Some of the measured barriers count from H₂ dissolved in the oxide, which could move that first error by 0.1 eV (6%) either way. Those are all in Si, SiGe, SiC or SiO₂, and no other material's, passivant's or step's energy was checked."}], "members": [{"member": "H that leaves", "note": "The step is H in the O vacancy → the vacancy + H on a nearby anion, in a cell of charge +1. In r²SCAN another route's end, with the products placed otherwise, lies 0.45 eV under this one's, so the barrier from there is that much higher.", "HSE06": 0.93, "HISS": 0.91, "r²SCAN": 0.86}, {"member": "H₂", "note": "The step is the O vacancy + H₂ → 2 H on its cations. In HSE06 the program warned that an end may lie above its minimum, which would make the barrier from it too low. The two paths differ in whether Zn51–O103 changes, so some of the functionals' spread may come from that.", "HSE06": 0.9, "HISS": 1.13, "r²SCAN": 0.92, "r²SCAN+rVV10": 0.92, "RPBE": 0.68}, {"member": "a proton that strips its H", "note": "The step is H in the O vacancy + H on a nearby anion → the vacancy + H₂, in a cell of charge +2. In HSE06 and r²SCAN the step between the relaxed ends differs from its name, as O90–Si152 also forms. In HSE06 the program warned that an end may lie above its minimum, which would make the barrier from it too low. In HSE06 and r²SCAN an atom over 5 Å away moves by over 0.4 Å between the ends, so the energies may include a change in the stack itself. In HSE06 the path passes a well of at least 0.78 eV, so it is more than one step, and only one of its tops was climbed. In HSE06 the path dips at least 0.55 eV under its end on that side of the top, so the barrier from that dip is higher. In r²SCAN another route's start, with the reactants placed otherwise, lies 1.10 eV under this one's, so the barrier from there is that much higher. The two paths differ in whether In23–O185, Ga6–O81 and Zn55–O189 change, so some of the functionals' spread may come from that."}]}, {"quantity": "the reaction energy, in eV", "methods_and_checks": [{"for": ["H that leaves", "a proton that strips its H"], "about": "Plane-wave PAW DFT, with waves that fade out about a cutoff of 510 eV and end at 561, the one k-point (¼, ¼, ¼) and 0.01 eV of Gaussian smearing. A learned potential proposed each route, and r²SCAN and HSE06 each relaxed its ends and its elastic band, unless a member's note says otherwise. The other hybrids are single points on HSE06's path, and the other functionals on r²SCAN's. Each member has its own lowest route, so the partner atoms can differ, as well as what the series changes. A route has a start and an end. Each is this route's own local minimum, with the reactants or the products side by side, and their lowest form can lie well under it. Against 10 measured activation energies of H₂'s reaction with dangling bonds and of the H's loss, with zero-point terms, HSE06 was 0.35 eV off on average (16% of their size). That missed our marks, but beat predicting no change between like cases. The others' mean misses were: HISS 0.36 eV (17%), r²SCAN 0.39 eV (18%). At the Si and Ge of a channel, its barriers counted from H₂ in the gas were on average 0.33 eV too low (21%), and its energies to free an H atom 0.48 eV too high (18%). Some of the measured barriers count from H₂ dissolved in the oxide, which could move that first error by 0.1 eV (6%) either way. Those are all in Si, SiGe, SiC or SiO₂, and no other material's, passivant's or step's energy was checked."}, {"for": ["H₂"], "about": "Plane-wave PAW DFT, with waves that fade out about a cutoff of 510 eV and end at 561, the one k-point (¼, ¼, ¼) and 0.01 eV of Gaussian smearing. A learned potential proposed each route, and r²SCAN and HSE06 each relaxed its ends and its elastic band, unless a member's note says otherwise. The other hybrids are single points on HSE06's path, and the other functionals on r²SCAN's. Each member has its own lowest route, so the partner atoms can differ, as well as what the series changes. A route has a start and an end. Each is this route's own local minimum, with the reactants or the products side by side, and their lowest form can lie well under it. A site alone was relaxed once from the clean stack's structure, with no search for lower forms. Against 10 measured activation energies of H₂'s reaction with dangling bonds and of the H's loss, with zero-point terms, HSE06 was 0.35 eV off on average (16% of their size). That missed our marks, but beat predicting no change between like cases. The others' mean misses were: HISS 0.36 eV (17%), r²SCAN 0.39 eV (18%). At the Si and Ge of a channel, its barriers counted from H₂ in the gas were on average 0.33 eV too low (21%), and its energies to free an H atom 0.48 eV too high (18%). Some of the measured barriers count from H₂ dissolved in the oxide, which could move that first error by 0.1 eV (6%) either way. Those are all in Si, SiGe, SiC or SiO₂, and no other material's, passivant's or step's energy was checked."}], "members": [{"member": "H that leaves", "note": "The step is H in the O vacancy → the vacancy + H on a nearby anion, in a cell of charge +1. In r²SCAN another route's end, with the products placed otherwise, lies 0.45 eV under this one's, so the barrier from there is that much higher.", "HSE06": 0.01, "HISS": 0.14, "r²SCAN": 0.14}, {"member": "H₂", "note": "The step is the O vacancy + H₂ → 2 H on its cations. In HSE06 the program warned that an end may lie above its minimum, which would make the barrier from it too low. The two paths differ in whether Zn51–O103 changes, so some of the functionals' spread may come from that.", "HSE06": -0.38, "HISS": -0.48, "r²SCAN": -0.49, "r²SCAN+rVV10": -0.47, "RPBE": -0.3}, {"member": "a proton that strips its H", "note": "The step is H in the O vacancy + H on a nearby anion → the vacancy + H₂, in a cell of charge +2. In HSE06 and r²SCAN the step between the relaxed ends differs from its name, as O90–Si152 also forms. In HSE06 the program warned that an end may lie above its minimum, which would make the barrier from it too low. In HSE06 and r²SCAN an atom over 5 Å away moves by over 0.4 Å between the ends, so the energies may include a change in the stack itself. In HSE06 the path passes a well of at least 0.78 eV, so it is more than one step, and only one of its tops was climbed. In HSE06 the path dips at least 0.55 eV under its end on that side of the top, so the barrier from that dip is higher. In r²SCAN another route's start, with the reactants placed otherwise, lies 1.10 eV under this one's, so the barrier from there is that much higher. The two paths differ in whether In23–O185, Ga6–O81 and Zn55–O189 change, so some of the functionals' spread may come from that.", "r²SCAN": -0.09}]}]}